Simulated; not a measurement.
{"film": "Ru", "face": "Ru(0001)", "precursor": "Ru(EtCp)(dmpd)", "co_reactants": ["O2", "NH3"], "abbreviations": {"dmpd": "2,4-dimethylpentadienyl, C7H11", "Hdmpd": "2,4-dimethyl-1,3-pentadiene, C7H12", "EtCpH": "1-ethylcyclopentadiene, C7H10", "EtCp": "ethylcyclopentadienyl, C7H9"}, "about": "A calculated cycle of thermal atomic layer deposition (ALD), in growth on one face of the film itself, so it says nothing of nucleation on another material. Its values are calculated, and use a measurement only where they say so. The precursor and the process may never have been tried, and volatility wasn't calculated. * marks an adsorbed species, (g) a gas and (s) a solid. Formulas show which atoms are joined, and no multiple bonds.", "caveat": "In rev-vdW-DF2's tests of this slab with Cl, CO and an adatom, a finer k-mesh than the energies' moved an energy of adsorption by up to 0.01 eV (0.5%), a wider cell (where the site was the same) by 0.01 eV (0.6%), and more held layers by 0.07 eV (3.3%), where the percentages are of those energies' mean size.", "series": ["Thermal ALD on Ru(0001) with O2 and then NH3, in which the metal's precursor changes", "Thermal ALD on Ru(0001) from Ru(EtCp)(dmpd), in which the co-reactant changes", "Thermal ALD from Ru(EtCp)(dmpd) and O2 and then NH3, in which the film or its face changes"], "conditions": "Ru(EtCp)(dmpd) at 10 Pa for 2 s, then O2 at 100 Pa for 10 s, then NH3 at 100 Pa for 10 s, each followed by 5 s in vacuum.", "method": {"slab": "The slab was cut from the crystal at rev-vdW-DF2's lattice (a = 2.711, c = 4.276 Å), and is 6.4 Å thick, with its lowest 50% of atoms held.", "dft": "Plane-wave PAW DFT in our DFT code. Each adsorbed fragment and each step was calculated alone on a slab about 11 to 14 Å wide. Learned potentials proposed poses and paths, and rev-vdW-DF2 gave the structures and the adsorbates' harmonic vibrations. r²SCAN+rVV10, optB88-vdW and RPBE are single points on those. optB88-vdW is close kin to rev-vdW-DF2, so their agreement shows little. RPBE has no dispersion, and can leave a molecule unbound on those structures, which acts as a false barrier to its landing, so its kinetics means little for bulky precursors.", "network": "The steps were listed by rule: the loss of each ligand, the scissions of small fragments, chosen transfers of H and of ligands, and the ways to volatile products. A step outside that list may be faster. A metal complex or silane that any of our cycles doses is taken only in the pose in which it lands, even where a step makes it on the face. Some have a form that is lower by 0.2 to about 2 eV, so such a step can be far too slow. A larger ligand breaks down only by the one or two routes that a rough search with the learned potential PET-MAD found easiest, and takes H in one order. That choice matters: for one Ru precursor, adding other cycles' carbon fragments cut the growth 7 to 600 times, and the precursor's own deposition thousands of times.", "rates": "Harmonic transition-state theory, on the adsorbates' own modes less a saddle's lowest, with those under 50 cm⁻¹ raised to that, and ideal gases with their full entropy. There's no tunnelling, and equivalent paths count once. Diffusion and a molecule's landing in its adsorbed state are assumed to have no barrier. An atom joins or leaves a solid, with no barrier, as a bare adatom. On a flat face a lone one usually lies well above the solid, so the last ligand may leave more easily at a real step or island. A metal atom can also do so with one of the face's O, as at a kink, and in a further run with one halogen. Either can give etching, which may or may not be real. Where DFT's layers of a compound film's own elements, or of Al or Zn, gather into islands, atoms also pass straight between those and the solids, which can speed etching as well as growth, though a step's values are a lone adatom's. Other atoms first have to leave theirs.", "simulation": "Our own mean-field rate equations, with 15 sites a nm² and nothing fitted to measurements, ran from the clean face for up to 100 cycles. Residues can go on building up for thousands, so even a growth that isn't marked as still changing may later fall, or stop. By-products never return, one with a metal, Si or B but no C or H leaves no faster than its vapour pressure in that functional allows (where it isn't also a reactant, and the calculated solids and 100 Pa of O2 can make it up; RPBE's is often many powers of ten above the others', and can give false etching), and the face keeps its structure. In a cycle, residues stay on top and block the face, and a solid that their chemical potentials favour is only noted. The precursor was also run by itself, on the steps that all its cycles on this face share, and once more with its metal's carbides, nitrides, oxides and phosphides free to grow and one atomic layer of the film within reach. Any carbon of its own can also become graphite, with no barrier, in a third such run, and in no other. In those three its own O, and its N except on a nitride, are crowded as its other fragments are. No other solid has a surface of its own, so the model can miss the growth of an oxide that ends a real window. The cycles ended sooner only where they repeated exactly, or were very slow to integrate. Any others are marked as still changing if their deposit varied by over 5% plus 0.005 atoms a nm² in the last 30, unless they swing. A swing's mean can depend on the time steps. Bare foreign adatoms that are under 1e-20 a site name no solid, unless the face also holds islands of them, or bare carbon chains.", "crowding": "A fragment's binding weakens as in DFT's layers of it, or of one with the same two or more atoms other than H, and steeply beyond the densest, which a small cell can make too sharp for a large ligand. Any other, and NH3, is raised by the layer's spreading pressure times its van der Waals footprint, and if it's volatile by at most its binding. Any attraction in DFT's layers is left out, unless single atoms gather into islands. A gas with a calculated vapour pressure counts as volatile above 1e-4 Pa, a sharp switch that can itself start or stop the growth. Only this cycle's own layers lend their curves, so another cycle on this face may crowd the same fragment differently. A molecule that may lie on top of the layer takes almost no room, so one that evaporates slowly can pile up past a layer. A metal complex's saddle is raised as its reactants are, and any other by the mean of its two sides. There are no hydrogen bonds between unlike species, so NH3 and H2O are hindered too much. In 5678 of our rev-vdW-DF2 calculations of a fragment or a saddle in a layer of another, made after this rule was chosen, the mean rise was 0.52 eV, and 0.80 eV by this rule, whose mean error was 0.50 eV (77% of the rises' mean size). 40% of those layers were of O, CO, Cl or F, and 75% on pure metals. A full layer can jam, since a step's products need their whole size in it, which can give a false lack of growth. Growth can be very sensitive to those sizes: making one residue 7% smaller cut one cycle's a hundredfold, and giving fragments that differ only in H their own sizes, in place of one, moved some onsets by over 200 K, in several functionals alike. The model also assumes that H crowds only H, that bare metal atoms crowd only each other, that a co-reactant's own O, N, halogen, Si, B, Al or Zn species crowd only each other (but for O beside a halide or oxide precursor), and that all the rest crowd each other. In DFT's layers those groups do crowd each other. The assumption stands in for a real layer's defects and for reactions on top of it, so the groups' amounts can add up to more than a real face holds. One further run has a single group. Where a layer was calculated in two cells, and its lone fragment binds more strongly in the wider one than in the narrower, that gain is left out, as is any smaller repulsion."}, "checks_against_measurements": ["This model missed our pass mark against published processes (70% of each outcome right, and temperatures within 50 K, better than guessing their median and 75% in order). So did an earlier version, whose cases guided its changes. It ran at its own doses, on flat faces, and is fitted to no case, but wasn't built blind to any. Growth counted, self-limited or not, at any temperature that the paper tried, unless one foreign solid stayed favoured. The figures are rev-vdW-DF2's. Its new cases are too few for a pass. Of 6 processes that grew the metal, it grew it in 3, but all of those are just old cases with one more dose. In 6 that grew an oxide or a nitride, it grew no metal, but nothing else either. For 7 precursors, its temperatures of decomposition were a mean 219 K from the published ones (42% of the absolute temperature; +162 K with its sign), or 120 K (23%; +40 K) if their carbon can become graphite, against 85 K for guessing their median. Many of the published ones are only upper bounds, and one is disputed. On the old cases, which are no test of the changes, it grew the metal in 19 of the 24 that did (RPBE in 4, and rev-vdW-DF2 in 2 if every adsorbate crowds every other), and wrongly in 3 of the 11 that didn't. It was off by 78 K (16%; +58 K) in 18 lowest reported temperatures of growth, against 47 K for guessing, and by 267 K (50%; +255 K) in 8 of decomposition, or 126 K (24%; +37 K) with graphite, against 86 K. Temperatures outside 50 to 650 °C count as those ends, and without graphite 9 of the 15 precursors didn't decompose below 650 °C. Most of the processes that grew the metal burn the ligands of Ru, Rh or Ir, and none confirms the model's growth from a chloride, or of a silicide or an aluminide.", "Against the tabulated enthalpies of 26 whole reactions of 12 precursors (halides, carbonyls and RuO₄), for each molecule of precursor, the mean absolute error was 1.57 eV (47% of the mean size) in rev-vdW-DF2, 1.59 (47%) in r²SCAN+rVV10, 1.94 (57%) in optB88-vdW and 1.76 (52%) in RPBE. Every one was too far uphill in every method, so the methods' spread doesn't show this error. VASP repeated three of them in all but RPBE, and was a further 0.05 to 0.36 eV uphill (2% to 13% of the error). In rev-vdW-DF2, 93 differences between them of over 0.3 eV (5.1 on average) were 15% off, and 95% had the right sign. So rev-vdW-DF2 missed our pass mark (0.5 eV and 15%). For 3 that burn two precursors' ligands, the mean absolute error was 5.53 eV (8.9% of the mean size) in rev-vdW-DF2, 4.46 (7.1%) in r²SCAN+rVV10, 5.67 (9.1%) in optB88-vdW and 4.88 (7.8%) in RPBE. So rev-vdW-DF2 missed our pass mark (the same).", "Against 15 barriers of small molecules on Ru, Rh, Ir and NiAl, derived from measurements (three are those of functionals that match molecular beams, one of them RPBE), the mean absolute error was 0.41 eV (46% of the mean size) in rev-vdW-DF2, 0.50 (55%) in r²SCAN+rVV10, 0.35 (39%) in optB88-vdW and 0.16 (18%) in RPBE. On average rev-vdW-DF2 put the 7 from the gas 0.56 eV (77%) too low, the 5 splittings on the surface 0.29 eV (31%) too low and the 3 recombinations 0.28 eV (22%) too high. In rev-vdW-DF2, 29 differences between them of over 0.2 eV (0.87 on average) were 58% off, and 86% had the right sign. So rev-vdW-DF2 missed our pass mark (0.2 eV and 25%, with differences under 50% off and 85% right in sign). RPBE met it. Trends between faces are barely tested. No measured case had a halogen, a precursor or a large ligand, or was on Mo or a silicide.", "Against 9 binding energies of H, O and small molecules on Ru, Rh and Ir, derived from measurements, the mean absolute error was 0.33 eV (29% of the mean size) in rev-vdW-DF2, 0.49 (43%) in r²SCAN+rVV10, 0.33 (29%) in optB88-vdW and 0.29 (25%) in RPBE. In rev-vdW-DF2, all of them were too strong. RPBE's error is mostly that of NH₃ and two alkanes, which it binds too weakly or not at all. In rev-vdW-DF2, 7 differences between them of over 0.2 eV (0.61 on average) were 25% off, and 100% had the right sign. So rev-vdW-DF2 missed our pass mark (0.2 eV and 25%, with differences under 50% off and 85% right in sign). Trends between faces are barely tested. No measured case had a halogen, a precursor or a large ligand, or was on Mo or a compound."], "this_network": {"fragments": 142, "steps": {"with a saddle": 241, "with no saddle on their lowest proposed path": 4, "with an estimated top": 6}, "layers": 18}, "how_steps_are_given": "Each functional's list is the reaction energy and the barrier (electronic, in eV), and log10 of the rate constant per second at 200, 300 and 400 °C. All are for the bare face, and count from reactants that lie apart, so crowding changes them. A rate is the constant times each reactant's coverage, and a landing's is for one site at its dose's pressure. The bonds and the prefactor are rev-vdW-DF2's, and the prefactor goes with the electronic barrier at 300 °C. The lists of fastest steps rank only scissions, chosen transfers and desorption, and not additions or most other reverse steps, which may be faster.", "cycle": {"simulation": "rev-vdW-DF2's at 350 °C", "outcome": "self-limited growth", "its last cycle's balance for each Ru atom, to two figures, without traces but with side reactions, which an endless supply of gas can make huge": "Ru(EtCp)(dmpd)(g) + 14 O2(g) → Ru(s) + 13 CO2(g) + 0.65 CO(g) + 9.5 H2(g) + 0.53 H2O(g)", "route": "One closed route along that cycle's net flows, for one unit of Ru. Others run beside it, so its net reaction needn't be the balance. On balance this route takes up no NH3.", "net": {"reaction": "Ru(EtCp)(dmpd)(g) + 14 O2(g) → Ru(s) + 14 CO2(g) + 10 H2(g)", "electronic energy, and free energy at 200, 300 and 400 °C with each gas at 1 bar, in eV": {"rev-vdW-DF2": [-54.27, -60.6, -61.62, -62.68], "r²SCAN+rVV10": [-52.8, -59.13, -60.15, -61.2], "optB88-vdW": [-54.66, -60.99, -62.01, -63.06], "RPBE": [-53.98, -60.31, -61.33, -62.38]}, "agreement": "The functionals agree on the sign at 300 °C, where they differ by up to 1.86 eV, or 3% of its mean size.", "by_other_methods": {"about": "Enthalpy at 298 K, partly from measurement. The gases and the solid's free atoms are in each method, in Gaussians, with rev-vdW-DF2's vibrations. The atoms condense by their elements' measured enthalpies of sublimation (CRC Handbook, 2000), and a compound forms from its elements in rev-vdW-DF2. It has no spin–orbit coupling, whose lowering of a heavy atom would put deposition further downhill. No rate or simulation uses it. Against the tabulated enthalpies of 12 reductions of gaseous halides and oxides by H₂, the mean absolute error was 0.46 eV (20% of the mean size) in ωB97M-V, 0.55 (23%) in ωB97M(2) and 0.35 (15%) in CCSD(T). So ωB97M-V missed our pass mark (0.5 eV and 15%). On the 26 reactions by which the slabs' methods were checked, the mean absolute error was 0.72 eV (21% of the mean size) in ωB97M-V, 0.85 (25%) in ωB97M(2) and 0.32 (9.4%) in CCSD(T). On the 3 that burn ligands, the mean absolute error was 1.68 eV (2.7% of the mean size) in ωB97M-V, 1.68 (2.7%) in ωB97M(2) and 0.32 (2.1%) in CCSD(T) (on the 1 that gave a value). No scored case had Rh or Ir.", "enthalpy_at_25_°C_eV": {"CCSD(T)": -57.88, "ωB97M-V": -57.11, "ωB97M(2)": -56.94}}}, "doses": [{"dose": "Ru(EtCp)(dmpd)", "sum": "Ru(EtCp)(dmpd)(g) → Ru(s) + 7/2 CCHCHC* + 13/2 H2(g)", "steps": [{"step": "Ru(EtCp)(dmpd)(g) → Ru(EtCp)(dmpd)*", "rev-vdW-DF2": [-1.49, 0.0, 3.7, 3.6, 3.6], "r²SCAN+rVV10": [-1.93, 0.0, 3.7, 3.6, 3.6], "optB88-vdW": [-1.49, 0.0, 3.7, 3.6, 3.6], "RPBE": [0.62, 0.62, -7.1, -5.9, -5.0]}, {"step": "Ru(EtCp)(dmpd)* → Ru(CH3C(CH)CHC(CH2)CH3)(EtCp)* + H*", "rev-vdW-DF2": [-2.95, 0.38, 10.8, 11.2, 11.5], "r²SCAN+rVV10": [-3.11, 0.36, 11.1, 11.4, 11.6], "optB88-vdW": [-2.75, 0.55, 9.0, 9.7, 10.2], "RPBE": [-1.98, 1.07, 3.5, 5.1, 6.3], "bonds_at_the_saddle": "C–H 1.45 Å", "log10_prefactor": 14.5}, {"step": "Ru(CH3C(CH)CHC(CH2)CH3)(EtCp)* → Ru(EtCp)* + CH3C(CH)CHC(CH2)CH3*", "rev-vdW-DF2": [-0.31, 0.37, 9.3, 9.9, 10.4], "r²SCAN+rVV10": [-0.4, 0.34, 9.7, 10.2, 10.6], "optB88-vdW": [-0.29, 0.43, 8.7, 9.4, 9.9], "RPBE": [-0.49, 0.33, 9.8, 10.3, 10.7], "bonds_at_the_saddle": "Ru–C 2.72 Å", "log10_prefactor": 13.2}, {"step": "Ru(EtCp)* → Ru(cyclo[C(CHCH3)CHCHCHCH])* + H*", "rev-vdW-DF2": [-0.16, 0.72, 6.3, 7.3, 8.1], "r²SCAN+rVV10": [-0.23, 0.71, 6.4, 7.4, 8.2], "optB88-vdW": [0.09, 0.83, 5.1, 6.3, 7.2], "RPBE": [0.87, 1.09, 2.3, 4.0, 5.3], "bonds_at_the_saddle": "C–H 1.62 Å", "log10_prefactor": 13.6}, {"step": "Ru(cyclo[C(CHCH3)CHCHCHCH])* → Ru* + cyclo[C(CHCH3)CHCHCHCH]*", "rev-vdW-DF2": [-0.47, 0.45, 7.8, 8.7, 9.4], "r²SCAN+rVV10": [-0.49, 0.44, 8.0, 8.9, 9.5], "optB88-vdW": [-0.51, 0.43, 8.1, 8.9, 9.6], "RPBE": [-0.56, 0.45, 7.9, 8.8, 9.4], "bonds_at_the_saddle": "Ru–C 2.54 Å", "log10_prefactor": 12.7}, {"step": "CH3C(CH)CHC(CH2)CH3* → CH3C(C)CHC(CH2)CH3* + H*", "rev-vdW-DF2": [-0.42, 0.18, 12.1, 12.3, 12.5], "r²SCAN+rVV10": [-0.47, 0.18, 12.1, 12.4, 12.5], "optB88-vdW": [-0.4, 0.21, 11.8, 12.1, 12.3], "RPBE": [-0.41, 0.2, 11.9, 12.2, 12.4], "bonds_at_the_saddle": "C–H 1.56 Å", "log10_prefactor": 13.9}, {"step": "CH3C(C)CHC(CH2)CH3* → CH3C(C)CHC(CH)CH3* + H*", "rev-vdW-DF2": [-0.51, 0.31, 10.9, 11.3, 11.6], "r²SCAN+rVV10": [-0.6, 0.26, 11.5, 11.8, 12.0], "optB88-vdW": [-0.42, 0.4, 10.0, 10.6, 11.0], "RPBE": [-0.48, 0.34, 10.6, 11.1, 11.4], "bonds_at_the_saddle": "C–H 1.48 Å", "log10_prefactor": 14.0}, {"step": "CH3C(C)CHC(CH)CH3* → CH3C(C)CHC(C)CH3* + H*", "rev-vdW-DF2": [-0.4, 0.16, 12.3, 12.5, 12.6], "r²SCAN+rVV10": [-0.44, 0.16, 12.4, 12.6, 12.7], "optB88-vdW": [-0.39, 0.19, 12.1, 12.3, 12.5], "RPBE": [-0.4, 0.17, 12.2, 12.4, 12.6], "bonds_at_the_saddle": "C–H 1.56 Å", "log10_prefactor": 13.9}, {"step": "cyclo[C(CHCH3)CHCHCHCH]* → cyclo[C(CHCH2)CHCHCHCH]* + H*", "rev-vdW-DF2": [-0.41, 0.56, 8.0, 8.8, 9.4], "r²SCAN+rVV10": [-0.52, 0.54, 8.2, 9.0, 9.6], "optB88-vdW": [-0.26, 0.66, 6.9, 7.9, 8.7], "RPBE": [-0.18, 0.69, 6.5, 7.6, 8.4], "bonds_at_the_saddle": "C–H 1.38 Å", "log10_prefactor": 13.7}, {"step": "cyclo[C(CHCH2)CHCHCHCH]* → cyclo[C(CHCH)CHCHCHCH]* + H*", "rev-vdW-DF2": [-0.18, 0.42, 9.8, 10.3, 10.7], "r²SCAN+rVV10": [-0.22, 0.42, 9.8, 10.4, 10.8], "optB88-vdW": [-0.1, 0.49, 9.0, 9.7, 10.2], "RPBE": [-0.09, 0.5, 8.9, 9.6, 10.1], "bonds_at_the_saddle": "C–H 1.59 Å", "log10_prefactor": 14.0}, {"step": "CH3C(C)CHC(C)CH3* → CH3C(C)CHC(C)CH2* + H*", "rev-vdW-DF2": [0.09, 1.02, 3.5, 5.1, 6.3], "r²SCAN+rVV10": [-0.01, 1.06, 3.1, 4.8, 6.0], "optB88-vdW": [0.22, 1.13, 2.4, 4.2, 5.5], "RPBE": [0.34, 1.23, 1.3, 3.3, 4.8], "bonds_at_the_saddle": "C–H 1.65 Å", "log10_prefactor": 14.1}, {"step": "CH3C(C)CHC(C)CH2* → CH3C(C)CHC(C)CH* + H*", "rev-vdW-DF2": [0.22, 0.75, 6.8, 7.9, 8.7], "r²SCAN+rVV10": [0.21, 0.77, 6.5, 7.7, 8.5], "optB88-vdW": [0.3, 0.82, 6.0, 7.3, 8.2], "RPBE": [0.3, 0.83, 5.9, 7.2, 8.1], "bonds_at_the_saddle": "C–H 1.68 Å", "log10_prefactor": 14.5}, {"step": "cyclo[C(CHCH)CHCHCHCH]* → cyclo[C(CHC)CHCHCHCH]* + H*", "rev-vdW-DF2": [-0.24, 0.36, 10.5, 11.0, 11.4], "r²SCAN+rVV10": [-0.29, 0.35, 10.5, 11.0, 11.4], "optB88-vdW": [-0.18, 0.4, 10.0, 10.6, 11.0], "RPBE": [-0.21, 0.38, 10.2, 10.8, 11.2], "bonds_at_the_saddle": "C–H 1.61 Å", "log10_prefactor": 14.1}, {"step": "CH3C(C)CHC(C)CH* → CH3C(C)CHC(C)C* + H*", "rev-vdW-DF2": [-0.01, 0.57, 8.3, 9.1, 9.7], "r²SCAN+rVV10": [-0.04, 0.58, 8.2, 9.0, 9.7], "optB88-vdW": [0.06, 0.64, 7.5, 8.5, 9.2], "RPBE": [0.03, 0.61, 7.8, 8.7, 9.4], "bonds_at_the_saddle": "C–H 1.66 Å", "log10_prefactor": 14.1}, {"step": "cyclo[C(CHC)CHCHCHCH]* → CHCHCHC(CH)CHC*", "rev-vdW-DF2": [0.29, 0.95, 3.1, 4.8, 6.0], "r²SCAN+rVV10": [0.22, 1.0, 2.5, 4.3, 5.5], "optB88-vdW": [0.44, 1.01, 2.5, 4.2, 5.5], "RPBE": [0.43, 1.0, 2.5, 4.3, 5.5], "bonds_at_the_saddle": "C–C 1.99 Å", "log10_prefactor": 13.1}, {"step": "CHCHCHC(CH)CHC* → CCHCHC(CH)CHC* + H*", "rev-vdW-DF2": [-0.34, 0.25, 11.5, 11.8, 12.1], "r²SCAN+rVV10": [-0.38, 0.25, 11.5, 11.8, 12.1], "optB88-vdW": [-0.31, 0.27, 11.2, 11.6, 11.9], "RPBE": [-0.33, 0.25, 11.4, 11.8, 12.0], "bonds_at_the_saddle": "C–H 1.60 Å", "log10_prefactor": 14.0}, {"step": "CH3C(C)CHC(C)C* → CH3C(C)CHCC* + C*", "rev-vdW-DF2": [-0.19, 0.93, 4.0, 5.7, 6.9], "r²SCAN+rVV10": [-0.35, 0.95, 3.9, 5.6, 6.8], "optB88-vdW": [-0.23, 0.9, 4.4, 6.0, 7.2], "RPBE": [-0.24, 0.97, 3.6, 5.3, 6.6], "bonds_at_the_saddle": "C–C 2.30 Å", "log10_prefactor": 13.9}, {"step": "CCHCHC(CH)CHC* → CCHCHC(C)CHC* + H*", "rev-vdW-DF2": [-0.23, 0.34, 10.6, 11.2, 11.6], "r²SCAN+rVV10": [-0.27, 0.39, 10.1, 10.7, 11.2], "optB88-vdW": [-0.18, 0.29, 11.2, 11.6, 12.0], "RPBE": [-0.19, 0.18, 12.4, 12.6, 12.8], "bonds_at_the_saddle": "C–H 1.61 Å", "log10_prefactor": 14.2}, {"step": "CCHCHC(C)CHC* → CCHCHCCHC* + C*", "rev-vdW-DF2": [-0.17, 0.99, 3.0, 4.8, 6.1], "r²SCAN+rVV10": [-0.28, 1.05, 2.4, 4.3, 5.7], "optB88-vdW": [-0.17, 0.9, 4.0, 5.6, 6.8], "RPBE": [-0.19, 0.83, 4.7, 6.3, 7.3], "bonds_at_the_saddle": "C–C 2.16 Å", "log10_prefactor": 13.5}, {"step": "CH3C(C)CHCC* → CH3C(C)CHC* + C*", "rev-vdW-DF2": [-0.62, 1.14, 1.4, 3.5, 4.9], "r²SCAN+rVV10": [-0.69, 1.27, 0.1, 2.4, 4.0], "optB88-vdW": [-0.58, 1.12, 1.7, 3.7, 5.1], "RPBE": [-0.59, 0.96, 3.4, 5.1, 6.3], "bonds_at_the_saddle": "C–C 2.05 Å", "log10_prefactor": 13.5}, {"step": "CCHCHCCHC* → CCHCHC* + CHC*", "rev-vdW-DF2": [-0.03, 1.11, 2.3, 4.3, 5.7], "r²SCAN+rVV10": [-0.11, 1.12, 2.2, 4.2, 5.6], "optB88-vdW": [0.01, 1.16, 1.7, 3.8, 5.3], "RPBE": [-0.05, 1.13, 2.1, 4.1, 5.6], "bonds_at_the_saddle": "C–C 1.89 Å", "log10_prefactor": 14.0}, {"step": "CH3C(C)CHC* → CH2C(C)CHC* + H*", "rev-vdW-DF2": [-0.09, 0.77, 6.0, 7.2, 8.0], "r²SCAN+rVV10": [-0.21, 0.72, 6.5, 7.6, 8.4], "optB88-vdW": [0.01, 0.87, 4.9, 6.3, 7.2], "RPBE": [0.16, 1.0, 3.5, 5.1, 6.2], "bonds_at_the_saddle": "C–H 1.47 Å", "log10_prefactor": 13.9}, {"step": "CH2C(C)CHC* → CH2CCHC* + C*", "rev-vdW-DF2": [0.15, 1.48, -1.7, 0.9, 2.8], "r²SCAN+rVV10": [0.06, 1.55, -2.5, 0.3, 2.3], "optB88-vdW": [0.15, 1.52, -2.2, 0.5, 2.5], "RPBE": [0.19, 1.54, -2.4, 0.4, 2.3], "bonds_at_the_saddle": "C–C 1.92 Å", "log10_prefactor": 13.9}, {"step": "CH2CCHC* → CHCCHC* + H*", "rev-vdW-DF2": [-0.27, 0.44, 9.7, 10.4, 10.8], "r²SCAN+rVV10": [-0.35, 0.4, 10.1, 10.7, 11.1], "optB88-vdW": [-0.16, 0.54, 8.7, 9.5, 10.1], "RPBE": [-0.19, 0.51, 9.0, 9.8, 10.3], "bonds_at_the_saddle": "C–H 1.51 Å", "log10_prefactor": 14.2}, {"step": "CHCCHC* → 2 CHC*", "rev-vdW-DF2": [-0.01, 1.23, 1.1, 3.3, 4.8], "r²SCAN+rVV10": [-0.11, 1.24, 1.0, 3.2, 4.8], "optB88-vdW": [0.06, 1.31, 0.3, 2.7, 4.3], "RPBE": [0.03, 1.3, 0.4, 2.7, 4.3], "bonds_at_the_saddle": "C–C 1.90 Å", "log10_prefactor": 14.1}, {"step": "CHC* → CH* + C*", "times": "1/2", "rev-vdW-DF2": [-0.3, 1.04, 2.1, 3.9, 5.3], "r²SCAN+rVV10": [-0.41, 1.07, 1.8, 3.7, 5.1], "optB88-vdW": [-0.32, 1.03, 2.2, 4.0, 5.4], "RPBE": [-0.26, 1.05, 2.0, 3.9, 5.2], "bonds_at_the_saddle": "C–C 2.12 Å", "log10_prefactor": 13.1}, {"step": "CH* → C* + H*", "times": "1/2", "rev-vdW-DF2": [0.05, 0.84, 5.2, 6.6, 7.6], "r²SCAN+rVV10": [-0.04, 0.82, 5.4, 6.8, 7.8], "optB88-vdW": [0.11, 0.9, 4.6, 6.1, 7.2], "RPBE": [0.12, 0.9, 4.7, 6.2, 7.2], "bonds_at_the_saddle": "C–H 1.62 Å", "log10_prefactor": 14.1}, {"step": "CHC* + C* → CCHC*", "times": "5/2", "rev-vdW-DF2": [0.33, 1.23, 0.0, 2.3, 3.9], "r²SCAN+rVV10": [0.47, 1.34, -1.1, 1.4, 3.1], "optB88-vdW": [0.3, 1.25, -0.1, 2.2, 3.8], "RPBE": [0.27, 1.23, 0.1, 2.3, 3.9], "bonds_at_the_saddle": "C–C 1.90 Å", "log10_prefactor": 13.1}, {"step": "CCHC* + H* → CHCHC*", "times": "5/2", "rev-vdW-DF2": [-0.09, 0.56, 7.3, 8.3, 9.1], "r²SCAN+rVV10": [-0.06, 0.6, 6.9, 8.0, 8.8], "optB88-vdW": [-0.17, 0.56, 7.3, 8.4, 9.1], "RPBE": [-0.14, 0.56, 7.3, 8.4, 9.1], "bonds_at_the_saddle": "C–H 1.67 Å", "log10_prefactor": 13.3}, {"step": "CHCHC* + C* → CCHCHC*", "times": "5/2", "rev-vdW-DF2": [-0.28, 1.02, 2.0, 3.9, 5.3], "r²SCAN+rVV10": [-0.14, 1.16, 0.5, 2.7, 4.2], "optB88-vdW": [-0.3, 1.04, 1.8, 3.8, 5.1], "RPBE": [-0.34, 1.01, 2.1, 4.0, 5.4], "bonds_at_the_saddle": "C–C 2.00 Å", "log10_prefactor": 12.9}, {"step": "2 H* → H2*, with no saddle by assumption", "times": "13/2", "note": "Many starts of H2* fell apart as they relaxed on the learned potential PET-MAD, so the simulation lets it split and rejoin with no saddle, beside any path that has one. DFT didn't test that.", "reaction_energy_eV": {"rev-vdW-DF2": 0.71, "r²SCAN+rVV10": 0.77, "optB88-vdW": 0.67, "RPBE": 0.66}}, {"step": "H2* → H2(g)", "times": "13/2", "rev-vdW-DF2": [0.52, 0.52, 9.1, 9.9, 10.5], "r²SCAN+rVV10": [0.69, 0.69, 7.3, 8.5, 9.3], "optB88-vdW": [0.44, 0.44, 9.9, 10.6, 11.1], "RPBE": [0.28, 0.28, 11.6, 12.0, 12.3], "log10_prefactor": 14.5}, {"step": "Ru* → Ru(s)", "reaction_energy_eV": {"rev-vdW-DF2": -1.34, "r²SCAN+rVV10": -1.37, "optB88-vdW": -1.26, "RPBE": -1.24}}]}, {"dose": "O2", "sum": "7/2 CCHCHC* + 14 O2(g) → 14 CO2(g) + 7/2 H2(g)", "steps": [{"step": "CCHCHC* → CHCHC* + C*", "times": "7/2", "rev-vdW-DF2": [0.28, 1.3, -0.4, 1.9, 3.6], "r²SCAN+rVV10": [0.14, 1.3, -0.4, 2.0, 3.6], "optB88-vdW": [0.3, 1.33, -0.7, 1.7, 3.4], "RPBE": [0.34, 1.35, -1.0, 1.5, 3.2], "bonds_at_the_saddle": "C–C 2.00 Å", "log10_prefactor": 13.4}, {"step": "CHCHC* → CCHC* + H*", "times": "7/2", "rev-vdW-DF2": [0.09, 0.65, 7.6, 8.6, 9.3], "r²SCAN+rVV10": [0.06, 0.66, 7.5, 8.5, 9.2], "optB88-vdW": [0.17, 0.73, 6.7, 7.9, 8.7], "RPBE": [0.14, 0.7, 7.0, 8.1, 8.9], "bonds_at_the_saddle": "C–H 1.67 Å", "log10_prefactor": 14.3}, {"step": "CCHC* → CHC* + C*", "times": "7/2", "rev-vdW-DF2": [-0.33, 0.91, 4.3, 5.9, 7.1], "r²SCAN+rVV10": [-0.47, 0.86, 4.7, 6.3, 7.4], "optB88-vdW": [-0.3, 0.95, 3.9, 5.6, 6.8], "RPBE": [-0.27, 0.96, 3.7, 5.5, 6.7], "bonds_at_the_saddle": "C–C 1.90 Å", "log10_prefactor": 13.9}, {"step": "O2(g) → O2*", "times": "14", "rev-vdW-DF2": [-1.0, 0.0, 5.2, 5.1, 5.1], "r²SCAN+rVV10": [-0.82, 0.0, 5.2, 5.1, 5.1], "optB88-vdW": [-1.02, 0.0, 5.2, 5.1, 5.1], "RPBE": [-0.36, 0.0, 5.2, 5.0, 4.7]}, {"step": "CHC* → CH* + C*", "times": "7/2", "values": "as above"}, {"step": "O2* → 2 O*, with no saddle by assumption", "times": "14", "note": "Many starts of O2* fell apart as they relaxed on the learned potential PET-MAD, so the simulation lets it split and rejoin with no saddle, beside any path that has one. DFT didn't test that.", "reaction_energy_eV": {"rev-vdW-DF2": -5.12, "r²SCAN+rVV10": -5.59, "optB88-vdW": -5.11, "RPBE": -4.73}}, {"step": "CH* → C* + H*", "times": "7/2", "values": "as above"}, {"step": "C* + O* → CO*", "times": "14", "rev-vdW-DF2": [0.25, 2.28, -10.4, -6.1, -3.2], "r²SCAN+rVV10": [0.44, 2.51, -12.7, -8.1, -4.8], "optB88-vdW": [0.18, 2.3, -10.6, -6.3, -3.3], "RPBE": [-0.21, 2.21, -9.6, -5.5, -2.6], "bonds_at_the_saddle": "C–O 1.77 Å", "log10_prefactor": 13.9}, {"step": "CO* + O* → CO2*", "times": "14", "rev-vdW-DF2": [1.39, 1.67, -4.9, -1.8, 0.4], "r²SCAN+rVV10": [1.45, 1.85, -6.7, -3.3, -0.9], "optB88-vdW": [1.46, 1.68, -5.0, -1.9, 0.3], "RPBE": [1.5, 1.68, -4.9, -1.8, 0.3], "bonds_at_the_saddle": "O–C 1.69 Å", "log10_prefactor": 12.9}, {"step": "CO2* → CO2(g)", "times": "14", "rev-vdW-DF2": [0.5, 0.5, 10.9, 11.8, 12.4], "r²SCAN+rVV10": [0.74, 0.74, 8.3, 9.7, 10.6], "optB88-vdW": [0.45, 0.45, 11.4, 12.2, 12.8], "RPBE": [-0.37, 0.0, 13.0, 13.1, 13.1], "log10_prefactor": 16.2}, {"step": "2 H* → H2*, with no saddle by assumption", "times": "7/2", "values": "as above"}, {"step": "H2* → H2(g)", "times": "7/2", "values": "as above"}]}]}, "competing_reactions": {"fastest_steps_of_each_reactant_and_ligand": {"Ru(EtCp)(dmpd)*": [{"step": "Ru(EtCp)(dmpd)* → Ru(CH3C(CH)CHC(CH2)CH3)(EtCp)* + H*", "values": "as above"}, {"step": "Ru(EtCp)(dmpd)* → Ru(cyclo[C(CHCH3)CHCHCHCH])(dmpd)* + H*", "rev-vdW-DF2": [-2.78, 0.31, 10.2, 10.6, 10.9], "r²SCAN+rVV10": [-3.01, 0.33, 9.9, 10.4, 10.7], "optB88-vdW": [-2.47, 0.43, 8.9, 9.5, 10.0], "RPBE": [-1.11, 0.55, 7.6, 8.4, 9.1], "bonds_at_the_saddle": "C–H 1.43 Å", "log10_prefactor": 13.3}, {"step": "Ru(EtCp)(dmpd)* → Ru(EtCp)* + dmpd*", "note": "Its top isn't a converged saddle, but is held where a learned potential's was.", "rev-vdW-DF2": [-2.82, 0.77, 5.0, 6.3, 7.2], "r²SCAN+rVV10": [-3.05, 0.83, 4.3, 5.8, 6.8], "optB88-vdW": [-2.63, 0.8, 4.6, 6.0, 7.0], "RPBE": [-2.04, 0.89, 3.7, 5.3, 6.3], "log10_prefactor": 13.1}, {"step": "Ru(EtCp)(dmpd)* → Ru(EtCp)(dmpd)(g)", "rev-vdW-DF2": [1.49, 1.49, 1.3, 4.0, 6.0], "r²SCAN+rVV10": [1.93, 1.93, -3.4, 0.2, 2.7], "optB88-vdW": [1.49, 1.49, 1.3, 4.0, 6.0], "RPBE": [-0.62, 0.0, 13.0, 13.1, 13.1], "log10_prefactor": 17.2}], "O2*": [{"step": "O2* → 2 O*", "note": "Its lowest proposed path had no saddle. Any further barrier is the height of a pose on that path over the lowest one.", "rev-vdW-DF2": [-5.12, 0.0, 13.0, 13.1, 13.1], "r²SCAN+rVV10": [-5.59, 0.0, 13.0, 13.1, 13.1], "optB88-vdW": [-5.11, 0.0, 13.0, 13.1, 13.1], "RPBE": [-4.73, 0.0, 13.0, 13.1, 13.1], "log10_prefactor": 13.1}, {"step": "O2* → O2(g)", "rev-vdW-DF2": [1.0, 1.0, 5.8, 7.5, 8.7], "r²SCAN+rVV10": [0.82, 0.82, 7.7, 9.1, 10.1], "optB88-vdW": [1.02, 1.02, 5.5, 7.3, 8.5], "RPBE": [0.36, 0.36, 12.6, 13.1, 13.1], "log10_prefactor": 16.3}], "NH3*": [{"step": "NH3* → NH3(g)", "rev-vdW-DF2": [1.19, 1.19, 3.7, 5.6, 7.0], "r²SCAN+rVV10": [1.3, 1.3, 2.4, 4.6, 6.1], "optB88-vdW": [1.17, 1.17, 3.9, 5.8, 7.2], "RPBE": [0.64, 0.64, 9.5, 10.4, 11.1], "log10_prefactor": 16.1}, {"step": "NH3* + O* → NH2* + OH*", "rev-vdW-DF2": [0.55, 1.15, 1.0, 3.0, 4.4], "r²SCAN+rVV10": [0.57, 1.22, 0.3, 2.4, 3.9], "optB88-vdW": [0.58, 1.14, 1.1, 3.1, 4.5], "RPBE": [0.66, 1.13, 1.2, 3.2, 4.6], "bonds_at_the_saddle": "N–H 2.07 Å, H–O 0.99 Å", "log10_prefactor": 13.1}, {"step": "NH3* → NH2* + H*", "rev-vdW-DF2": [-0.18, 1.21, 1.0, 3.0, 4.4], "r²SCAN+rVV10": [-0.24, 1.24, 0.7, 2.8, 4.2], "optB88-vdW": [-0.12, 1.27, 0.4, 2.5, 3.9], "RPBE": [-0.01, 1.36, -0.6, 1.7, 3.2], "bonds_at_the_saddle": "N–H 1.42 Å", "log10_prefactor": 13.7}], "dmpd*": [{"step": "dmpd* → CH3C(CH)CHC(CH2)CH3* + H*", "rev-vdW-DF2": [-0.44, 0.32, 10.8, 11.2, 11.5], "r²SCAN+rVV10": [-0.46, 0.3, 11.1, 11.5, 11.7], "optB88-vdW": [-0.41, 0.39, 10.1, 10.6, 11.0], "RPBE": [-0.43, 0.35, 10.5, 11.0, 11.3], "bonds_at_the_saddle": "C–H 1.56 Å", "log10_prefactor": 14.1}, {"step": "dmpd* + O* → CH3C(CH)CHC(CH2)CH3* + OH*", "rev-vdW-DF2": [0.29, 1.46, -1.0, 1.5, 3.2], "r²SCAN+rVV10": [0.35, 1.54, -1.9, 0.7, 2.6], "optB88-vdW": [0.29, 1.51, -1.6, 1.0, 2.8], "RPBE": [0.24, 1.5, -1.5, 1.1, 2.9], "bonds_at_the_saddle": "C–H 1.49 Å, H–O 1.28 Å", "log10_prefactor": 14.3}], "(EtCp)*": [{"step": "(EtCp)* → cyclo[C(CHCH3)CHCHCHCH]* + H*", "rev-vdW-DF2": [-0.63, 0.17, 12.1, 12.3, 12.4], "r²SCAN+rVV10": [-0.68, 0.17, 12.1, 12.2, 12.4], "optB88-vdW": [-0.57, 0.24, 11.4, 11.7, 11.9], "RPBE": [-0.48, 0.24, 11.3, 11.6, 11.8], "bonds_at_the_saddle": "C–H 1.46 Å", "log10_prefactor": 13.7}, {"step": "(EtCp)* + O* → cyclo[C(CHCH3)CHCHCHCH]* + OH*", "rev-vdW-DF2": [0.1, 1.27, 0.6, 2.8, 4.3], "r²SCAN+rVV10": [0.13, 1.39, -0.7, 1.7, 3.4], "optB88-vdW": [0.13, 1.32, 0.1, 2.3, 3.9], "RPBE": [0.19, 1.34, -0.2, 2.1, 3.8], "bonds_at_the_saddle": "C–H 1.41 Å, H–O 1.35 Å", "log10_prefactor": 13.9}]}, "the_precursor_alone": {"about": "One dose and purge of the precursor on the clean face at 400 °C, in rev-vdW-DF2's simulation.", "gases_given_off_less_taken_up_per_nm2": {"H2(g)": 9.0, "Ru(EtCp)(dmpd)(g)": -1.3}, "left_on_each_nm2": {"CCHCHC*": 2.2, "CCHCHC(C)CHC*": 1.1, "CCHC*": 0.38, "CCHCHCCHC*": 0.095}, "one_of_its_routes": "Ru(EtCp)(dmpd)(g) → Ru(s) + CCHCHC(C)CHC* + CCHCHC* + CCHC* + 7 H2(g)", "steps": [{"step": "Ru(EtCp)(dmpd)(g) → Ru(EtCp)(dmpd)*", "values": "as above"}, {"step": "Ru(EtCp)(dmpd)* → Ru(CH3C(CH)CHC(CH2)CH3)(EtCp)* + H*", "values": "as above"}, {"step": "Ru(CH3C(CH)CHC(CH2)CH3)(EtCp)* → Ru(EtCp)* + CH3C(CH)CHC(CH2)CH3*", "values": "as above"}, {"step": "Ru(EtCp)* → Ru(cyclo[C(CHCH3)CHCHCHCH])* + H*", "values": "as above"}, {"step": "Ru(cyclo[C(CHCH3)CHCHCHCH])* → Ru* + cyclo[C(CHCH3)CHCHCHCH]*", "values": "as above"}, {"step": "CH3C(CH)CHC(CH2)CH3* → CH3C(C)CHC(CH2)CH3* + H*", "values": "as above"}, {"step": "CH3C(C)CHC(CH2)CH3* → CH3C(C)CHC(CH)CH3* + H*", "values": "as above"}, {"step": "CH3C(C)CHC(CH)CH3* → CH3C(C)CHC(C)CH3* + H*", "values": "as above"}, {"step": "cyclo[C(CHCH3)CHCHCHCH]* → cyclo[C(CHCH2)CHCHCHCH]* + H*", "values": "as above"}, {"step": "cyclo[C(CHCH2)CHCHCHCH]* → cyclo[C(CHCH)CHCHCHCH]* + H*", "values": "as above"}, {"step": "CH3C(C)CHC(C)CH3* → CH3C(C)CH* + CH3CC*", "rev-vdW-DF2": [0.49, 1.47, -1.6, 1.1, 2.9], "r²SCAN+rVV10": [0.43, 1.51, -2.0, 0.7, 2.6], "optB88-vdW": [0.57, 1.55, -2.4, 0.4, 2.4], "RPBE": [0.4, 1.47, -1.5, 1.1, 2.9], "bonds_at_the_saddle": "C–C 2.09 Å", "log10_prefactor": 14.0}, {"step": "cyclo[C(CHCH)CHCHCHCH]* → cyclo[C(CHC)CHCHCHCH]* + H*", "values": "as above"}, {"step": "cyclo[C(CHC)CHCHCHCH]* → CHCHCHC(CH)CHC*", "values": "as above"}, {"step": "CHCHCHC(CH)CHC* → CCHCHC(CH)CHC* + H*", "values": "as above"}, {"step": "CCHCHC(CH)CHC* → CCHCHC(C)CHC* + H*", "values": "as above"}, {"step": "CH3C(C)CH* → CH3C(C)C* + H*", "rev-vdW-DF2": [0.07, 0.63, 7.6, 8.6, 9.3], "r²SCAN+rVV10": [0.05, 0.65, 7.5, 8.5, 9.2], "optB88-vdW": [0.16, 0.71, 6.8, 7.9, 8.7], "RPBE": [0.14, 0.7, 6.9, 8.0, 8.7], "bonds_at_the_saddle": "C–H 1.66 Å", "log10_prefactor": 14.2}, {"step": "CH3C(C)C* → CH3CC* + C*", "rev-vdW-DF2": [-0.26, 0.82, 5.0, 6.5, 7.6], "r²SCAN+rVV10": [-0.4, 0.82, 5.1, 6.6, 7.6], "optB88-vdW": [-0.23, 0.82, 5.0, 6.5, 7.6], "RPBE": [-0.21, 0.84, 4.9, 6.4, 7.5], "bonds_at_the_saddle": "C–C 2.05 Å", "log10_prefactor": 13.8}, {"step": "CH3CC* → CH3C* + C*", "times": "2", "rev-vdW-DF2": [-0.33, 0.95, 3.1, 4.8, 6.0], "r²SCAN+rVV10": [-0.43, 0.98, 2.9, 4.6, 5.9], "optB88-vdW": [-0.35, 0.95, 3.2, 4.9, 6.1], "RPBE": [-0.28, 0.96, 3.0, 4.7, 5.9], "bonds_at_the_saddle": "C–C 2.07 Å", "log10_prefactor": 13.2}, {"step": "CH3C* → CH2C* + H*", "times": "2", "rev-vdW-DF2": [-0.1, 0.47, 8.3, 8.9, 9.4], "r²SCAN+rVV10": [-0.18, 0.42, 8.8, 9.3, 9.8], "optB88-vdW": [-0.01, 0.56, 7.3, 8.1, 8.7], "RPBE": [0.08, 0.64, 6.5, 7.5, 8.2], "bonds_at_the_saddle": "C–H 1.61 Å", "log10_prefactor": 13.1}, {"step": "CH2C* → CHC* + H*", "times": "2", "rev-vdW-DF2": [-0.1, 0.81, 6.2, 7.5, 8.4], "r²SCAN+rVV10": [-0.18, 0.77, 6.6, 7.8, 8.7], "optB88-vdW": [0.03, 0.94, 4.8, 6.3, 7.4], "RPBE": [0.05, 0.93, 4.9, 6.4, 7.4], "bonds_at_the_saddle": "C–H 1.48 Å", "log10_prefactor": 14.6}, {"step": "CHC* + C* → CCHC*", "times": "2", "values": "as above"}, {"step": "CCHC* + H* → CHCHC*", "values": "as above"}, {"step": "CHCHC* + C* → CCHCHC*", "values": "as above"}, {"step": "2 H* → H2*, with no saddle by assumption", "times": "7", "values": "as above"}, {"step": "H2* → H2(g)", "times": "7", "values": "as above"}, {"step": "Ru* → Ru(s)", "values": "as above"}]}, "by_thermodynamics": {"about": "Each reactant's most favourable overall reaction by itself or with the film, whatever its rate, among the calculated solids and this network's gases, by rev-vdW-DF2's free energy at 300 °C.", "Ru(EtCp)(dmpd)": {"reaction": "Ru(EtCp)(dmpd)(g) → Ru(s) + 9 C(s) + 5 CH4(g)", "electronic energy, and free energy at 200, 300 and 400 °C with each gas at 1 bar, in eV": {"rev-vdW-DF2": [-5.27, -7.92, -8.41, -8.88], "r²SCAN+rVV10": [-5.35, -8.01, -8.5, -8.97], "optB88-vdW": [-5.42, -8.07, -8.56, -9.03], "RPBE": [-4.61, -7.27, -7.76, -8.23]}, "agreement": "The functionals agree on the sign at 300 °C, where they differ by up to 0.80 eV, or 10% of its mean size."}, "O2": {"reaction": "Ru(s) + O2(g) → RuO2(s)", "electronic energy, and free energy at 200, 300 and 400 °C with each gas at 1 bar, in eV": {"rev-vdW-DF2": [-3.52, -2.56, -2.37, -2.18], "r²SCAN+rVV10": [-3.73, -2.77, -2.58, -2.4], "optB88-vdW": [-3.79, -2.83, -2.64, -2.45], "RPBE": [-2.5, -1.54, -1.35, -1.16]}, "agreement": "The functionals agree on the sign at 300 °C, where they differ by up to 1.29 eV, or 58% of its mean size."}, "NH3": {"reaction": "NH3(g) → 3/2 H2(g) + 1/2 N2(g)", "electronic energy, and free energy at 200, 300 and 400 °C with each gas at 1 bar, in eV": {"rev-vdW-DF2": [0.84, -0.01, -0.12, -0.24], "r²SCAN+rVV10": [0.99, 0.14, 0.03, -0.09], "optB88-vdW": [0.77, -0.08, -0.19, -0.31], "RPBE": [0.8, -0.05, -0.16, -0.28]}, "agreement": "The functionals disagree on the sign at 300 °C, where they differ by up to 0.22 eV, or 176% of its mean size."}}, "decomposition_in_the_gas": {"method": "Single points in Gaussian bases in our DFT code, on PBE0-D3(BJ) structures, for the single steps that a search with the learned potential OrbMol-v2 found likeliest. Saddles have transition-state theory's rates, and bonds that break without one a ceiling, from rejoining at every collision. The rates are for 10 Pa of the vapour in 100 Pa of N2, and are forward ones alone, so less is lost where the products rejoin. Surfaces, chains and routes of several steps aren't counted, and can be far faster. Against 5 measured rates of silanes' and aluminium alkyls' eliminations at high pressure, the rates were off by a mean factor of 18.1 in ωB97M-V, 19.8 in PBE0-D3(BJ) and 86.0 in r²SCAN-D4. As free-energy barriers, in ωB97M-V, 8 differences between them of over 0.2 eV (0.68 on average) were 29% off, and 100% had the right sign. So ωB97M-V missed our pass mark (tenfold, with differences under 50% off and 85% right in sign). No transition metal's rate was checked, nor the slowing at low pressure. These rates aren't in the simulation.", "Ru(EtCp)(dmpd)": {"fastest_at_400_°C": "Ru(EtCp)(dmpd) → Ru(cyclo[C(CH2)CHCHCHCH])(dmpd) + CH3", "log10 of a ceiling on the calculated channels' forward rate per second at 200, 300 and 400 °C": {"ωB97M-V": [-18.6, -11.9, -7.2], "PBE0-D3(BJ)": [-16.9, -10.5, -6.0], "r²SCAN-D4": [-13.4, -7.6, -3.6], "ωB97M(2)": [-18.8, -12.1, -7.4]}}, "O2": {"fastest_at_400_°C": "O2 → 2 O", "log10 of a ceiling on the calculated channels' forward rate per second at 200, 300 and 400 °C": {"ωB97M-V": [-48.3, -38.7, -32.0], "PBE0-D3(BJ)": [-49.1, -39.4, -32.5], "r²SCAN-D4": [-51.4, -41.2, -34.1], "ωB97M(2)": [-47.9, -38.4, -31.7], "CCSD(T)": [-45.8, -36.6, -30.2]}}, "NH3": {"fastest_at_400_°C": "NH3 → NH2 + H", "log10 of a ceiling on the calculated channels' forward rate per second at 200, 300 and 400 °C": {"ωB97M-V": [-38.2, -29.6, -23.6], "PBE0-D3(BJ)": [-36.8, -28.6, -22.7], "r²SCAN-D4": [-36.3, -28.1, -22.3], "ωB97M(2)": [-38.4, -29.8, -23.8], "CCSD(T)": [-37.9, -29.4, -23.5]}}}}, "simulated_growth": {"about": "Simulated every 25 °C. Growth is the metal's atoms a nm² in the last cycle, and counts from 0.15. It's unlimited, as in chemical vapour deposition, if it's over 30 or if a dose of the precursor by itself still deposits over a quarter as much after 200 to 1,900 s of it, on the shared steps, which lack any traps or routes that this cycle's add. That deposit may then still be changing, by tenfold or more. What one reactant deposits otherwise is named at about that share, and etching is a net loss of the metal. Such rates assume an endless supply of gas. Self-limited growth needn't be saturated, since the cycle may clear the residues that stop a reactant by itself. A window is where growth is self-limited, the metal's share of the deposit is within 9 at.% of the film's, the precursor doesn't go on depositing with its residues, and no foreign solid is named. One is named only if it's favoured at the end of every dose (in unlimited growth, of the precursor's), among the elements and the incomplete set of compounds, nearly all binary, that were calculated. The face also has to hold over one atom a nm² of each of its foreign elements, even if only in whole ligands, so a solid may be favoured within a window too. Of several, the one that gains most for each of its atoms is named, though another may be more stable. Where the cycles swing, and no solid passes that test in all of them, one that passes it in over half of them is named. All four functionals put every checked deposition from a halide, a carbonyl or RuO4 too far uphill, by about half of its enthalpy's mean size, so a lack of growth, or etching, may be false even where they agree.", "doubt": "The precursor's carbon has no sink in the model's main runs, so any that stays shuts the face, and limits the growth by assumption. A lack of deposition by the precursor alone, or a window's upper end, is therefore no sign that it's stable. In the other limit, if its carbon can also become graphite with no barrier, which may be too easy, the precursor alone first goes on depositing at 250 °C in rev-vdW-DF2. Only bare C atoms and chains become graphite, so any other fragments can jam the face, and delay that by over 100 K. RuO2 leaves as fast as its vapour pressure in the model allows at 500 °C in RPBE. That rate is an upper bound, and the pressure can be several powers of ten off, so any etching, onset or end of growth there is unsure. At 275 °C in r²SCAN+rVV10 the cycles don't settle, but swing, and their mean is given. Such swings need the model's uniform layer, and may not be real. Up to 400 °C the film is etched as RuO4 in only some functionals (350 to 400 °C in RPBE), so that may be their error. Whether rev-vdW-DF2 has a window rests on which adsorbates are assumed to crowd each other.", "rev-vdW-DF2": {"outcomes": {"50 to 200 °C": "no growth of Ru, with solid RuO2 favoured", "225 °C": "self-limited growth", "250 to 300 °C": "self-limited growth, with solid RuO2 favoured", "325 to 650 °C": "self-limited growth"}, "°C": [100, 150, 200, 250, 300, 350, 400], "Ru in a cycle": [0, 0, 0, 1.1, 1.4, 1.4, 1.6], "Ru from the precursor alone, with no sink for its carbon": [0, 0, 0, 0, 0, 0, 0], "Ru from the precursor alone, if its residues can form solids, and its carbon graphite, with no barrier": [0, 0, 0, 1.5, 3.6, 25, 530], "C left in broken ligands by its first dose": [20, 20, 20, 19, 19, 19, 19], "at_200_°C_where_the_cycles_give_no_growth": {"left_on_each_nm2": {"O*": 16, "CH2C(C)CHC*": 1.4, "RuO(EtCp)*": 1.4}, "most_limiting_step": "Ru(EtCp)* → Ru(cyclo[C(CHCH3)CHCHCHCH])* + H*, in the dose and purge of NH3. Its barrier on the bare face is 0.72 eV. Made ten times faster both ways, it raises the growth a few cycles later from 7.2e-08 to 5.8e-07, the most of 38 tried that pile up no residue. Over the last 20 of 200 more cycles the mean growth is 6.1e-07 with that haste, and 6.9e-08 without."}}, "r²SCAN+rVV10": {"outcomes": {"50 to 75 °C": "no growth of Ru, with solid RuO2 favoured", "100 °C": "no growth of Ru, with solid C favoured", "125 to 225 °C": "no growth of Ru, with solid RuO2 favoured", "250 to 350 °C": "self-limited growth, with solid RuO2 favoured", "375 to 650 °C": "self-limited growth"}, "°C": [100, 150, 200, 250, 300, 350, 400], "Ru in a cycle": [0, 0, 0, 0.64, 1.3, 1.4, 1.4], "Ru from the precursor alone, with no sink for its carbon": [0, 0, 0, 0, 0, 0, 0], "Ru from the precursor alone, if its residues can form solids, and its carbon graphite, with no barrier": [0, 0, 0, 0, 1.6, 4.0, 42], "where_the_layer_swings_from_cycle_to_cycle_so_that_the_last_ones'_mean_is_given": "275 °C", "C left in broken ligands by its first dose": [21, 20, 20, 20, 19, 19, 19], "at_225_°C_where_the_cycles_give_no_growth": {"left_on_each_nm2": {"O*": 16, "RuO(EtCp)*": 1.5, "CH2C(C)CHC*": 1.2}, "most_limiting_step": "Ru(EtCp)* → Ru(cyclo[C(CHCH3)CHCHCHCH])* + H*, in the dose and purge of NH3. Its barrier on the bare face is 0.71 eV. Made ten times faster both ways, it raises the growth a few cycles later from 1.1e-06 to 5.5e-06, the most of 3 tried that pile up no residue. Over the last 20 of 200 more cycles the mean growth is 5.2e-06 with that haste, and 1.1e-06 without."}}, "optB88-vdW": {"outcomes": {"50 to 225 °C": "no growth of Ru, with solid RuO2 favoured", "250 to 300 °C": "self-limited growth, with solid RuO2 favoured", "325 to 650 °C": "self-limited growth"}, "°C": [100, 150, 200, 250, 300, 350, 400], "Ru in a cycle": [0, 0, 0, 1.2, 1.3, 1.4, 1.6], "Ru from the precursor alone, with no sink for its carbon": [0, 0, 0, 0, 0, 0, 0], "Ru from the precursor alone, if its residues can form solids, and its carbon graphite, with no barrier": [0, 0, 0, 1.2, 3.9, 30, 380], "earlier_cycles_that_did_grow_where_the_last_doesn't,_if_ten_or_more": {"225 °C": 22}, "C left in broken ligands by its first dose": [18, 18, 18, 18, 18, 18, 18], "at_225_°C_where_the_cycles_give_no_growth": {"left_on_each_nm2": {"O*": 16, "RuO(EtCp)*": 2.1, "CH2C(C)CHC*": 0.38}, "most_limiting_step": "Ru(EtCp)* → Ru(cyclo[C(CHCH3)CHCHCHCH])* + H*, in the dose and purge of NH3. Its barrier on the bare face is 0.83 eV. Made ten times faster both ways, it raises the growth a few cycles later from 1e-07 to 8.8e-07, the most of 42 tried that pile up no residue. Over the last 20 of 200 more cycles the mean growth is 7.5e-07 with that haste, and 7.4e-08 without."}}, "RPBE": {"outcomes": {"50 to 300 °C": "no growth of Ru, with solid RuO2 favoured", "325 to 650 °C": "etching"}, "°C": [100, 150, 200, 250, 300, 350, 400], "Ru in a cycle": [0, 0, 0, 0, -0.0096, -1.1, -1.2], "Ru from the precursor alone, with no sink for its carbon": [0, 0, 0, 0, 0, 0, 0], "Ru from the precursor alone, if its residues can form solids, and its carbon graphite, with no barrier": [0, 0, 0, 0, 0, 0, 0], "C left in broken ligands by its first dose": [0, 0, 0, 0, 0, 0, 0], "at_300_°C_where_the_cycles_give_no_growth": {"left_on_each_nm2": {"O*": 14}}}, "rev-vdW-DF2, if every adsorbate crowds every other": {"50 to 225 °C": "no growth of Ru, with solid RuO2 favoured", "250 to 450 °C": "no growth of Ru, with solid C favoured", "475 °C": "self-limited growth, with solid C favoured", "500 to 650 °C": "self-limited growth"}}, "one_simulated_cycle": {"about": "Cycle 3 of rev-vdW-DF2's simulation at 350 °C, on each nm². Only the largest amounts are given.", "doses": [{"dose": "Ru(EtCp)(dmpd)", "gases_given_off_less_taken_up": {"H2(g)": 10, "CO2(g)": 3.7, "Ru(EtCp)(dmpd)(g)": -1.4, "CO(g)": 0.89, "H2O(g)": 0.39}, "left_after_its_purge": {"O*": 7.1, "CCHCHC*": 2.9, "C*": 0.8, "CCHC*": 0.27, "CH2C(C)CHC*": 0.15, "CCHCHC(C)CHC*": 0.063}}, {"dose": "O2", "gases_given_off_less_taken_up": {"O2(g)": -19, "CO2(g)": 15, "H2(g)": 3.1, "H2O(g)": 0.35}, "left_after_its_purge": {"O*": 16}}, {"dose": "NH3", "gases_given_off_less_taken_up": {"O2(g)": 0.0058}, "left_after_its_purge": {"O*": 16}}]}, "simulated_window_up_to_400_°C": {"rev-vdW-DF2": "225 and 325 to 400 °C", "r²SCAN+rVV10": "375 to 400 °C", "optB88-vdW": "325 to 400 °C", "RPBE": "none", "agreement": "The functionals disagree on whether there is one.", "rev-vdW-DF2, if every adsorbate crowds every other": "none", "what the precursor's own deposition leaves of each window if its carbon can also become graphite with no barrier": {"rev-vdW-DF2": "225 °C", "r²SCAN+rVV10": "none", "optB88-vdW": "none"}, "caveat": "Within rev-vdW-DF2's window, a long dose of the precursor by itself favours solid C. It might go on decomposing on that solid, which the model can't show, so a real window may end far lower.", "solids_within_a_cycle": "At 350 °C rev-vdW-DF2 favours solid C after Ru(EtCp)(dmpd), by 0.70 eV an atom; and RuO2 after O2, by 0.64 eV an atom; and RuO2 after NH3, by 0.34 eV an atom. The model keeps such atoms on top, for another dose to remove, so a real film may be less pure, or that solid.", "self-limited growth, without the window's other conditions": {"rev-vdW-DF2": "225 to 400 °C", "r²SCAN+rVV10": "250 to 400 °C", "optB88-vdW": "250 to 400 °C", "RPBE": "none"}}}